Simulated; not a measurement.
{"formula": "W2Rh3B5", "space_group": "Imm2", "property": "optical response and colour of a metal", "method": {"name": "r²SCAN", "program": "dft", "known_error": "In our tests on 21 metals, its reflectance near 633 nm missed the measured one by 4 percentage points in the median, but by 19 to 28 in copper, TiN and AuAl₂, and in an earlier test by 38 in VN."}, "notes": ["The spectrum is that of independent particles, without local fields or spin–orbit coupling. The free electrons' damping isn't calculated, but taken as 0.1 eV. The transitions between bands are smeared by 0.1 eV, and their lifetimes, which would smooth peaks and dips, are left out.", "A reflectance is a flat surface's at normal incidence, and the colour is that of its mirror reflection in daylight. They and ε are means over polarisations. The film is free-standing and has that mean ε, and the sunlight is AM1.5G. The sphere is far smaller than the wavelength, and a value for a range is a mean over photon energy.", "The lowest plasmon is taken as the first energy at which ε₁ rises through zero with an ε₂ under 2, or under 5 if that zero is sharp."], "values": {"unscreened_plasma_energy_of_free_electrons_eV": 3.96, "least_unscreened_plasma_energy_over_polarisations_eV": 3.56, "polarisation_of_plasmon_and_onset": "along c", "lowest_plasmon_eV": null, "interband_onset_eV": null, "reflectance_percent": {"450 nm": 57, "550 nm": 55, "633 nm": 56, "650 nm": 57}, "permittivity_at_633_nm": {"ε1": 2.3, "ε2": 26}, "interband_ε2": {"0.5 eV": 70, "0.75 eV": 42, "1 eV": 39, "1.25 eV": 38, "1.5 eV": 31, "2 eV": 26, "3 eV": 16, "5 eV": 10}, "colour_CIELAB": {"L*": 79, "a*": 1, "b*": -1, "C*": 2}, "sunlight_absorbed_by_an_opaque_piece_percent": 41, "daylight_through_a_10_nm_film_percent": 18, "width_of_hyperbolic_range_eV": 0.0, "absorption_of_a_small_sphere_in_water_um2_per_um3": {"400 to 700 nm": 12, "700 to 1350 nm": 4.3}, "mean_interband_ε2_from_800_to_2500_nm": 41}, "structure": {"cell": {"a": 2.871, "b": 15.602, "c": 4.697}, "sites": [["W", "4d", 0, 0.3488, 0], ["Rh", "2a", 0, 0, 0.4957], ["Rh", "4d", 0, 0.0933, 0.9948], ["B", "2b", 0, 0.5, 0.3337], ["B", "4d", 0, 0.22, 0.1977], ["B", "4d", 0, 0.2213, 0.7996]], "relaxed_in": "r²SCAN", "starting_structure": "a guess, made by putting other elements into another crystal's structure, and relaxing or resizing it with learned potentials"}, "ground_state": {"method": "r²SCAN", "program": "dft", "energy_above_hull_meV_per_atom": 61, "magnetic_order": "none"}, "notes_on_the_results": {"notes": ["The free electrons' plasma energy is 3.96 eV (4.0 along a, 3.6 along b and 4.3 along c). The plasmon is given for light polarised along c, where the crystal conducts best. That polarisation's ε₁ first rises through zero at 1.64 eV, but with an ε₂ of 22 that is too damped to count as a plasmon. That polarisation has no plasmon up to 24 eV.", "For light polarised along c, the ε₂ of the transitions between bands is already over 1 at 0.3 eV, the lowest energy that is looked at, so no onset is given.", "At 633 nm, by axis, ε is −0.86 + 27i along a, 5.4 + 33i along b and 2.4 + 19i along c. Depending on the polarisation, it reflects 59% along a, 59% along b and 51% along c, a contrast of 9 points by the unrounded values.", "The absorption of a small sphere of it in water has no strong, clear peak between 0.5 and 5 eV, but rises to 47 μm² per μm³ by 5 eV. The sphere's plasmon needs ε₁ near −3.5 and a small ε₂.", "From 3.94 eV to 6.12 eV, ε₁ is negative for one polarisation and positive for another, and that is the widest of several such stretches. But to count as hyperbolic it has to be larger in size than ε₂ in both, and no such range is 0.05 eV wide. Within that stretch it comes nearest at 5.35 eV, where ε is −2.6 + 8.9i along a, −1.5 + 11i along b and 2.4 + 8.3i along c."]}, "run_times": {"this_property": ["r²SCAN single point with independent-particle optics (10 atoms, 560 k-points, 140-point k-mesh for the optics, 109 bands, k·p interpolation between the k-points): 59 s on 4 vCPUs (AMD EPYC)."]}}